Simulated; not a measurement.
{"formula": "BaZrO3", "space_group": "R-3c", "property": "point defect", "of": {"defect": "V on Zr's site"}, "method": {"name": "HSE06 supercell at one k-point, with the atoms held where r²SCAN left them after a search in PBEsol, and corrected for its size", "program": "VASP 6.6.1, with our DFT code for the band gap and the permittivities, and pydefect 0.10.1 for the correction", "known_error": "Twelve levels of V to Ni in five semiconductors, none an oxide or halide, lay 0.2 eV too near the valence band on average and up to 0.75."}, "notes": ["Charges from +2 to −3 were calculated, in a supercell of 60 atoms whose images lie 10.3 Å apart. There, at one mean-value k-point, away from Γ, VASP relaxed 26 defect structures with PBEsol, and then, with r²SCAN, the best at each charge that the defect held. A relaxation stops, often at its first step in the second functional, once it is predicted to gain under 4 meV more in the first or 8 meV in the second, and that gain is counted. One that runs out of steps may have up to 50 meV left. The size correction (after Kumagai and Oba) uses a static permittivity of 53 to 54 by axis.", "VASP then ran HSE06 on five of the defect's structures and on the perfect cell, with the atoms held. Those are the states that were stable in r²SCAN or might become so, with any other spin that lay lowest in PBEsol but that neither of the two could hold, and the hybrid hasn't tested any other charge. The valence-band top is the perfect cell's highest level, moved by r²SCAN's step from its k-point to the true top, and the gap of 4.7 eV is HSE06's by our DFT code.", "Where V has a partly filled d or f shell, its levels are less sure, since its structures and spins come from semilocal functionals, and a hybrid too can misplace such a shell.", "Only the nearest neighbours are listed, so longer bonds may be left out.", "The remaining notes are on the crystal's structure and ground state.", "The gap in r²SCAN is typically 20 to 30% too narrow, by our tests."], "caution": "Some of these results are doubtful; see the notes after them.", "structure": {"cell": {"a": 5.947, "c": 14.564}, "sites": [["Ba", "6a", 0, 0, 0.25], ["Zr", "6b", 0, 0, 0], ["O", "18e", 0.4921, 0, 0.25]], "relaxed_in": "r²SCAN", "starting_structure": "a calculated one from the Open Quantum Materials Database"}, "values": {"host_band_gap_eV": 4.7, "stable_charges": [1, 0, -1, -2], "transition_levels": [{"charges": "+1/0", "above_valence_band_eV": 1.86, "below_conduction_band_eV": 2.84}, {"charges": "0/-1", "above_valence_band_eV": 2.61, "below_conduction_band_eV": 2.09}, {"charges": "-1/-2", "above_valence_band_eV": 3.86, "below_conduction_band_eV": 0.85}]}, "ground_state": {"method": "r²SCAN", "program": "our DFT code", "energy_above_hull_meV_per_atom": 0, "magnetic_order": "none"}, "notes_on_the_results": {"notes": ["As the Fermi level rises through the gap, the defect's charge goes from +1 to 0, then −1, then −2. (+1/0) lies 1.86 eV above the valence-band top and 2.84 eV below the conduction-band bottom. (0/−1) lies 2.61 eV above the valence-band top and 2.09 eV below the conduction-band bottom. (−1/−2) lies 3.86 eV above the valence-band top and 0.85 eV below the conduction-band bottom.", "Counting from the valence-band top, the study from r²SCAN's energies, in the same gap, has (+1/0) at 2.51 eV; (0/−1) at 3.01 eV; (−1/−2) at 3.85 eV.", "At a charge of +1, it has 6 O at 1.90 to 1.97 Å, where Zr had 6 O at 2.10 Å. At a charge of 0, with one unpaired electron and 91% of the atoms' spin on one V, it has 6 O at 1.88 to 2.06 Å, where Zr had 6 O at 2.10 Å. At a charge of −1, with two unpaired electrons and 96% of the atoms' spin on one V, it has 6 O at 2.05 to 2.12 Å, where Zr had 6 O at 2.10 Å. At a charge of −2, with three unpaired electrons and 92% of the atoms' spin on one V, it has 6 O at 2.13 Å, where Zr had 6 O at 2.10 Å.", "In HSE06 some of the charge is in a band at a charge of −3, so that state is left out.", "HSE06 often makes so wide a gap too narrow, by a few tenths of an eV or, in the widest, by over 2 eV, so levels may lie further from one edge or both than is given, and one just inside the true gap may be missed.", "The remaining notes are on the crystal's structure and ground state.", "The crystal's structure is within 0.1 Å of space group Pm-3m."]}, "run_times": {"this_property": ["Our DFT code, r²SCAN single point, 2 runs (10 atoms): 6 s (4×4×4 k-mesh) and 10 s (7×7×7 k-mesh) on 4 vCPUs (AMD EPYC).", "Our DFT code, HSE06 single point (10 atoms, 50 k-points): 11 s on 16 vCPUs (AMD EPYC).", "Our DFT code, r²SCAN single point with band energies (10 atoms, 5×5×5 k-mesh, bands at 4 k-points): 7 s on 4 vCPUs (AMD EPYC).", "Our DFT code, r²SCAN DFPT Γ-point phonons, permittivity and Born charges with their ground state (10 atoms, 4×4×4 k-mesh, further k-points of its own for the field's response): 14 s on 16 vCPUs (AMD EPYC).", "pydefect, finite-size charge corrections, 32 runs: 2 to 3 s each on 4 vCPUs (AMD EPYC), summing to 70 s.", "Its runs, timed or not, include those on the perfect crystal, and the semilocal search for the defect's structures."]}}